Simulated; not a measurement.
{"formula": "LaIrSi2", "space_group": "Cmcm", "property": "optical response and colour of a metal", "method": {"name": "r²SCAN", "program": "dft", "known_error": "In our tests on 21 metals, its reflectance near 633 nm missed the measured one by 4 percentage points in the median, but by 19 to 28 in copper, TiN and AuAl₂, and in an earlier test by 38 in VN."}, "notes": ["The spectrum is that of independent particles, without local fields or spin–orbit coupling. The free electrons' damping isn't calculated, but taken as 0.1 eV. The transitions between bands are smeared by 0.1 eV, and their lifetimes, which would smooth peaks and dips, are left out.", "A reflectance is a flat surface's at normal incidence, and the colour is that of its mirror reflection in daylight. They and ε are means over polarisations. The film is free-standing and has that mean ε, and the sunlight is AM1.5G. The sphere is far smaller than the wavelength, and a value for a range is a mean over photon energy.", "r²SCAN misplaces the f levels of La, so the transitions from or to them are unreliable.", "The lowest plasmon is taken as the first energy at which ε₁ rises through zero with an ε₂ under 2, or under 5 if that zero is sharp. The strongest peak of energy loss can lie far higher. Over 8 eV ε₁ often grazes zero, so the plasmon can be many eV wide, and another zero could have counted. Its energy hasn't been tested against measurement."], "values": {"unscreened_plasma_energy_of_free_electrons_eV": 4.65, "least_unscreened_plasma_energy_over_polarisations_eV": 2.57, "polarisation_of_plasmon_and_onset": "along c", "lowest_plasmon_eV": 15.71, "interband_onset_eV": null, "reflectance_percent": {"450 nm": 39, "550 nm": 49, "633 nm": 49, "650 nm": 50}, "permittivity_at_633_nm": {"ε1": 0.11, "ε2": 15}, "interband_ε2": {"0.5 eV": 53, "0.75 eV": 32, "1 eV": 25, "1.25 eV": 17, "1.5 eV": 14, "2 eV": 14, "3 eV": 11, "5 eV": 9.4}, "colour_CIELAB": {"L*": 74, "a*": -1, "b*": 8, "C*": 8}, "sunlight_absorbed_by_an_opaque_piece_percent": 44, "daylight_through_a_10_nm_film_percent": 33, "width_of_hyperbolic_range_eV": 0.0, "absorption_of_a_small_sphere_in_water_um2_per_um3": {"400 to 700 nm": 19, "700 to 1350 nm": 7.6}, "mean_interband_ε2_from_800_to_2500_nm": 26}, "structure": {"cell": {"a": 4.346, "b": 16.932, "c": 4.231}, "sites": [["La", "4c", 0, 0.1063, 0.25], ["Ir", "4c", 0, 0.3201, 0.25], ["Si", "4c", 0, 0.46, 0.25], ["Si", "4c", 0, 0.7506, 0.25]], "relaxed_in": "r²SCAN", "starting_structure": "a calculated one from the Alexandria database"}, "ground_state": {"method": "r²SCAN", "program": "dft", "energy_above_hull_meV_per_atom": 0, "magnetic_order": "none"}, "notes_on_the_results": {"notes": ["The free electrons' plasma energy is 4.65 eV (5.1 along a, 2.6 along b and 5.7 along c). The plasmon is given for light polarised along c, where the crystal conducts best. That polarisation's ε₁ first rises through zero at 2.56 eV, but with an ε₂ of 10 that is too damped to count as a plasmon. The lowest zero that is sharp, or has little loss, is the plasmon at 15.71 eV.", "For light polarised along c, the ε₂ of the transitions between bands is already over 1 at 0.3 eV, the lowest energy that is looked at, so no onset is given. A clear window, in which it stays under 1 just above the plasmon, is looked for only where the plasmon lies under 5 eV.", "At 633 nm, by axis, ε is −0.66 + 13i along a, 3.3 + 18i along b and −2.4 + 12i along c. Depending on the polarisation, it reflects 48% along a, 49% along b and 50% along c, a contrast of 2 points.", "The absorption of a small sphere of it in water has no strong, clear peak between 0.5 and 5 eV, but rises to 45 μm² per μm³ by 5 eV. The sphere's plasmon needs ε₁ near −3.5 and a small ε₂.", "From 4.68 eV to 6.39 eV, ε₁ is negative for one polarisation and positive for another, and that is the widest of several such stretches. But to count as hyperbolic it has to be larger in size than ε₂ in both, and no such range is 0.05 eV wide. Within that stretch it comes nearest at 5.44 eV, where ε is 2.1 + 8.4i along a, −1.9 + 8.7i along b and 0.33 + 8.8i along c."]}, "run_times": {"this_property": ["r²SCAN single point with independent-particle optics (8 atoms, 384 k-points, 80 empty bands, k·p interpolation between the k-points): 25 min on 4 vCPUs (AMD EPYC)."]}}